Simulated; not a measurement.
{"formula": "BaCaSn", "space_group": "Pnma", "property": "core-level binding energy in X-ray photoemission", "of": {"line": "Ca 2p3/2"}, "method": {"name": "HSE06 without the valence electrons' spin–orbit coupling, with a core electron taken out of one atom in a supercell of 48 atoms, and the valence electrons relaxed (ΔSCF)", "program": "dft", "known_error": "In our tests without moments, this calculation in HSE06 missed 25 measured lines of B to Ti by 0.45 eV on average, mostly on the low side."}, "notes": ["The hole leaves the supercell charged. The DFT code adds 0.12 eV for its periodic images, with the electrons' permittivity of 13.7 to 15.0 that it gives in r²SCAN.", "Counted from the valence band's top, an energy tells as much of that top as of the atom's charge, and a spectrum that is counted from the Fermi level would lie higher.", "The energies are the calculation's own, with no measured line to set their scale. In the supercell, the DFT code's search for a lower state of the electrons was off. Satellites, vibrations and surfaces are left out."], "values": {"binding_energy_from_the_valence_band_top_eV": 345.18, "counted_from": "the valence band's top"}, "structure": {"cell": {"a": 8.898, "b": 5.318, "c": 9.674}, "sites": [["Ba", "4c", 0.0207, 0.25, 0.1818], ["Ca", "4c", 0.1441, 0.25, 0.5728], ["Sn", "4c", 0.2768, 0.25, 0.8929]], "relaxed_in": "r²SCAN", "starting_structure": "a calculated one from the Materials Project"}, "ground_state": {"method": "r²SCAN", "program": "dft", "energy_above_hull_meV_per_atom": 0, "magnetic_order": "none"}, "notes_on_the_results": {"notes": ["The same calculation in plain r²SCAN gives 347.69 eV. Part of that difference is the core's own, and alike in all of the element's crystals.", "The remaining notes are on the crystal's structure and ground state.", "At its size, the gap in r²SCAN is typically 20 to 40% too narrow, by our tests, and can be under half the real one."]}, "run_times": {"this_property": ["HSE06 single point (12 atoms, 36 k-points): 30 s on 16 vCPUs (AMD EPYC).", "r²SCAN DFPT permittivity and Born charges with their ground state (12 atoms, 72 k-points, 360-point k-mesh for the density and further k-points of its own for the field's response): 6.5 min on 16 vCPUs (AMD EPYC).", "pydefect, image-charge correction: 1 s on 4 vCPUs (AMD EPYC).", "HSE06 ΔSCF core-level binding energy from a ground state and a spin-polarised core-hole run (48 atoms, 9 k-points): 50 min on 32 vCPUs (Intel Xeon).", "r²SCAN single point (12 atoms, 36 k-points): 7 s on 4 vCPUs (AMD EPYC).", "r²SCAN ΔSCF core-level binding energy from a ground state and a spin-polarised core-hole run (48 atoms, 9 k-points): 4.5 min on 16 vCPUs (AMD EPYC).", "Together these used 30 vCPU-hours."]}}